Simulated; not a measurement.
{"formula": "Sr3Al2As4", "space_group": "C2/c", "property": "point defect", "of": {"defect": "Sr vacancy", "site": ["Sr", "8f", 0.1221, 0.3704, 0.5381]}, "method": {"name": "r²SCAN+rVV10 supercell at one k-point, searched from several starting structures in PBEsol, corrected for its size, and set against HSE06's band edges", "program": "VASP 6.6.1, with our DFT code for the band edges and the permittivity, and pydefect 0.10.1 for the correction", "known_error": "This sort of defect wasn't checked systematically, but donors' levels deeper than 0.1 eV were 0.4 eV from measured ones on average, and anion vacancies' 0.6 eV, and localised holes were up to 0.8 eV too deep; formation energies were 0.5 eV off for Schottky and Frenkel pairs, nearly all in halides, and a like calculation of neutral oxygen vacancies was 0.8 eV off."}, "notes": ["Charges from +2 to −2 were calculated, in a supercell of 54 atoms whose images lie 10.4 Å apart. There, at one mean-value k-point, away from Γ, VASP relaxed 35 defect structures with PBEsol, and then, with r²SCAN+rVV10, the best at each charge that the defect held. A relaxation stops, often at its first step in the second functional, once it is predicted to gain under 4 meV more in the first or 8 meV in the second, and that gain is counted. One that runs out of steps may have up to 50 meV left. The size correction (after Kumagai and Oba) uses a static permittivity of 13.6 to 17.4 by axis. Of two sites it is on the one that is lowest at a charge of −2, by 0.03 eV in PBEsol. Its other charges were started only there, and on another site its levels may differ.", "At a charge of 0 or above, the vacancy's holes can bond the anions around it in many ways. So further starting structures brought those anions together, or moved one towards the empty site. The most promising new structures, if any, were also relaxed in r²SCAN+rVV10, and count where it finds them clearly lower. A still lower one isn't ruled out.", "Only the nearest neighbours are listed, so longer bonds may be left out.", "The remaining notes are on the crystal's structure and ground state.", "The gap in r²SCAN+rVV10 is typically 20 to 30% too narrow, by our tests."], "caution": "Some of these results are doubtful; see the notes after them.", "values": {"host_band_gap_eV": 1.78, "stable_charges": [0, -1, -2], "further_charges_may_be_stable": true, "transition_levels": [{"charges": "0/-1", "above_valence_band_eV": null, "below_conduction_band_eV": null}, {"charges": "-1/-2", "above_valence_band_eV": 0.17, "below_conduction_band_eV": 1.61}], "formation_energy_with_fermi_level_at_valence_band_top_eV": {"+2": 2.58, "0": null, "-1": 2.33, "-2": 2.5}, "formation_energy_with_fermi_level_in_mid_gap_eV": 0.72, "growth_for_these_energies": {"favours_the_defect": "most", "chemical_potentials_from_elements_at_0_K_eV": {"Sr": -2.62}, "in_equilibrium_with": ["solid AlAs from the Materials Project", "solid SrAs₃ from the Materials Project"]}, "opposite_growth": {"chemical_potentials_from_elements_at_0_K_eV": {"Sr": -1.39}, "in_equilibrium_with": ["elemental Al", "solid Sr₃AlAs₃ from the Materials Project"], "adds_to_formation_energy_eV": 1.23}, "unpaired_electrons": {"-1": 1, "-2": 0}}, "structure": {"cell": {"a": 13.5, "b": 10.442, "c": 6.806, "beta": 90.48}, "sites": [["Sr", "4e", 0, 0.0982, 0.25], ["Sr", "8f", 0.1221, 0.3704, 0.5381], ["Al", "8f", 0.205, 0.1234, 0.9189], ["As", "8f", 0.116, 0.3245, 0.0245], ["As", "8f", 0.159, 0.0822, 0.5741]], "relaxed_in": "r²SCAN+rVV10", "starting_structure": "a calculated one from the Materials Project"}, "ground_state": {"method": "r²SCAN+rVV10", "program": "our DFT code", "energy_above_hull_meV_per_atom": 0, "magnetic_order": "none"}, "notes_on_the_results": {"notes": ["Aligned by the mean electrostatic potential, HSE06's valence-band top lies 0.19 eV below r²SCAN+rVV10's, and its conduction-band bottom 0.12 eV above r²SCAN+rVV10's, whose gap is 1.46 eV with the supercell's settings. Unless it is said below, a deep level stays put while those edges move, so its depth changes by that edge's shift.", "The level (0/−1) isn't given: a further hole may well be held like the one before it, but this method can't show how deeply. At the level (−1/−2) the hole is localised on a single As (one with 2 Al and 3 Sr neighbours), though it is at the point of spreading. Its energy is taken from the orbital that it empties, in the distorted cell with that orbital filled, since r²SCAN would spread it out, and moves with the valence-band top from r²SCAN to HSE06. In our tests holes that spread this far over their neighbours came out 0.2 to 0.3 eV too deep in a cell of the usual size. So this acceptor may really be shallow. It isn't known whether the defect can turn positive.", "At a charge of −2, its 6 nearest As (at first 3.06 to 3.53 Å away) move by up to 0.2 Å outwards and 0.1 Å inwards, and its nearest Al (at first 3.54 Å away) moves about 0.1 Å inwards. At a charge of −1 the defect has the localised hole. 51% of its orbital is on one As. The As's 2 bonds to Al, of 2.44 Å, lengthen by 0.12 Å, and its 3 bonds to Sr, of 3.03 to 3.09 Å, lengthen by 0.14 Å.", "At a charge of +2 it or the atoms near it can rearrange, but the best such structure that was found misses being stable by 0.27 eV where it comes nearest: one As atom nearby moves 2.4 Å towards the site, and then has 2 As at 2.55 to 2.63 Å and 1 Al at 2.66 Å.", "The following capture's numbers are only for information, and aren't settled, since the carrier is loosely trapped, and in GaN such a one's emission came out 0.8 eV too low. At a charge of −1 the defect can capture an electron from the conduction-band bottom, which frees 1.61 eV. The atoms then move, by 2.5 amu^½ Å in mass-weighted distance, and give 0.47 eV to phonons, so the emission peaks at 1.14 eV. Of that relaxation, 0.09 eV is the correction for the cell's size, mostly for the ions' polarisation beyond it. The motion and its forces are only those within the cell. By the forces that set off that motion, the phonons' mean energy is 32 meV, and so the Huang–Rhys factor is 15. That makes the band 0.29 eV wide at half its height in the cold, and 0.39 eV at 300 K. The two states' parabolas cross 0.69 eV up, which is the classical barrier to capture without light. Any error in HSE06's gap passes into these energies.", "These numbers aren't settled, and are only for information. With the Fermi level at the valence-band top, the formation energy came out at 2.31 eV or less at a charge of 0. A bound isn't a run's energy, but that of the next charge with a weakly bound carrier added.", "With the Fermi level at the valence-band top, the formation energy is 3.08 eV at a charge of +1. By these runs that charge is never stable, and in a larger cell the defect may not keep it.", "With the Fermi level less than 0.53 eV below the conduction-band bottom its energy is below zero, so it would form until it had pushed the Fermi level back."]}, "run_times": {"this_property": ["Our DFT code, r²SCAN single point (18 atoms, 24 k-points): 7 s on 4 vCPUs (AMD EPYC).", "Our DFT code, r²SCAN single point (18 atoms, 90 k-points): 14 s on 16 vCPUs (AMD EPYC).", "Our DFT code, r²SCAN single point with band energies (18 atoms, 24 k-points, bands at 64 k-points): 16 s on 16 vCPUs (AMD EPYC).", "Our DFT code, r²SCAN single point with band energies, 2 runs (18 atoms): 12 s (24 k-points, bands at 5 k-points) and 27 s (50 k-points, bands at 4 k-points) on 4 vCPUs (AMD EPYC).", "Our DFT code, HSE06 single point with band energies (18 atoms, 36 k-points, bands at 1 k-point): 2.2 min on 32 vCPUs (AMD EPYC).", "Our DFT code, r²SCAN DFPT Γ-point phonons, permittivity and Born charges with their ground state (18 atoms, 30 k-points, further k-points of its own for the field's response): 7.4 min on 16 vCPUs (Intel Xeon).", "pydefect, finite-size charge corrections, 27 runs: 2 to 4 s each on 4 vCPUs, summing to 62 s.", "Its runs, timed or not, include those on the perfect crystal, and any on an element, but not those behind its hull of competing phases."]}}